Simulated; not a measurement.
{"formula": "Au5Sb4", "space_group": "I4/m", "property": "electric field gradients and quadrupole couplings", "method": {"name": "r²SCAN+rVV10", "program": "dft", "known_error": "These runs use's own PAW data, which differ from the ground state's."}, "notes": ["The gradients are for atoms at rest. Vzz is the tensor's principal value of largest size. A coupling is the size of eQVzz/h, for the isotope's tabulated quadrupole moment Q (Stone, IAEA, INDC(NDS)-0833, 2021). A site's number counts its element's sites in the structure's order.", "Spin–orbit coupling is left out, which can move the gradients at and beside Au and Sb. In our tests it moved some heavy elements' by next to nothing, and Bi's in Bi₂Se₃ by over half."], "caution": "Some of these results are doubtful; see the notes after them.", "values": {"sites": {"Au1": {"Vzz_1e21_V_per_m2": 25.5, "asymmetry": 0.0, "Vzz_axis": "along c", "isotope": "197Au", "quadrupole_coupling_size_MHz": 338, "highest_NQR_line_MHz": 169}, "Au2": {"Vzz_1e21_V_per_m2": 21.8, "asymmetry": 0.65, "Vzz_axis": "at right angles to c", "isotope": "197Au", "quadrupole_coupling_size_MHz": 288, "highest_NQR_line_MHz": 154}, "Sb": {"Vzz_1e21_V_per_m2": -16.0, "asymmetry": 0.42, "isotope": "121Sb", "quadrupole_coupling_size_MHz": 211, "highest_NQR_line_MHz": 61.2}}}, "structure": {"cell": {"a": 8.918, "c": 5.471}, "sites": [["Au", "2a", 0, 0, 0], ["Au", "8h", 0.2041, 0.4222, 0], ["Sb", "8h", 0.1275, 0.7188, 0]], "relaxed_in": "r²SCAN+rVV10", "starting_structure": "a calculated one from the Alexandria database"}, "ground_state": {"method": "r²SCAN+rVV10", "program": "dft", "energy_above_hull_meV_per_atom": 113, "magnetic_order": "none"}, "notes_on_the_results": {"notes": ["By Löwdin's projections in the DFT code, Au1's d orbitals hold 9.68 electrons, and dxy + dx²−y² − (dxz + dyz)/2 − dz² is −0.18, with z along the axis of Vzz; Au2's d orbitals hold 9.66 electrons, and dxy + dx²−y² − (dxz + dyz)/2 − dz² is −0.16, with z along the axis of Vzz. These counts move charge from anions to cations, so they compare only between sites with like neighbours, and to about 0.03 electron. A positive imbalance makes Vzz more positive, but uneven p orbitals, which aren't counted, often outweigh it.", "The gradient at Au1 and Au2 is less sure than the known error says. Those of linear gold(I) were 11 to 38% too small, and those of square-planar gold(III) up to 1.9 mm/s off, most of all where the measured one is near zero.", "At Sb, a coarser mesh of k-points may change the gradient by up to a quarter, or by 0.04 × 10²¹ V/m² where it is small.", "The remaining notes are on the crystal's structure and ground state.", "Another structure of this formula, one from OQMD in space group P2_1/c, lies 68 meV per atom below the crystal."]}, "run_times": {"this_property": ["r²SCAN+rVV10 single point with electric field gradients (9 atoms, 2,048 k-points): 40 s on 16 vCPUs (Intel Xeon).", "r²SCAN+rVV10 single point with electric field gradients on a coarser k-mesh as a check (9 atoms, 864 k-points): 46 s on 4 vCPUs (Intel Xeon).", "r²SCAN+rVV10 single point (9 atoms, 384 k-points): 34 s on 16 vCPUs (Intel Xeon).", "Together these used 23 vCPU-minutes."]}}